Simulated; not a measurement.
{"formula": "TiFeIrIn", "space_group": "F-43m", "property": "band gap", "method": {"name": "HSE06, without phonons or spin–orbit coupling", "program": "dft", "known_error": "In our tests HSE06 closed several narrow gaps, of up to 0.3 eV, and an optical one of 0.75 eV. A zero can also be false where the real crystal has a lower symmetry."}, "notes": ["The remaining notes are on the crystal's structure and ground state.", "r²SCAN puts the magnetic metals Cr, Fe and Co too low in energy beside many of their compounds, so one that has been made can seem unstable, most of all where that element is among its competing phases.", "r²SCAN can give a metal moments that are too large, or that the real one lacks, and can choose the wrong order."], "caution": "The crystal's structure or ground state is in some doubt; see the notes after the results.", "values": {"band_gap_eV": 0.0}, "structure": {"cell": {"a": 6.259}, "sites": [["Ti", "4a", 0, 0, 0], ["Fe", "4c", 0.25, 0.25, 0.25], ["Ir", "4d", 0.75, 0.75, 0.75], ["In", "4b", 0.5, 0.5, 0.5]], "relaxed_in": "r²SCAN", "starting_structure": "a calculated one from the Open Quantum Materials Database"}, "ground_state": {"method": "r²SCAN", "program": "dft", "energy_above_hull_meV_per_atom": 132, "band_gap_eV": 0.0, "band_gap_with_spin_orbit_eV": 0.0, "magnetic_order": "antiferromagnetic"}, "notes_on_the_results": {"notes": ["The remaining notes are on the crystal's structure and ground state.", "In its magnetic order, a distortion strains the crystal by up to 0.7%, which is averaged out in the structure that is given."]}, "run_times": {"this_property": ["HSE06 single point with band energies (16 atoms, 75 k-points, bands at 8 k-points, spin-polarised): 99 s on 16 vCPUs (AMD EPYC).", "HSE06 single point (16 atoms, 75 k-points, spin-polarised): 2.5 min on 16 vCPUs (AMD EPYC).", "Together these used 66 vCPU-minutes."]}}